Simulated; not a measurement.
{"formula": "Ge2SiO6", "space_group": "Ibam", "property": "spin–orbit splittings at the band edges", "method": {"name": "r²SCAN with spin–orbit coupling", "program": "dft", "known_error": "In our tests on 11 semiconductors with no atom heavier than tellurium, r²SCAN's split-off energies were typically 5% under the measured ones (in Carrier and Wei, arXiv:cond-mat/0403409), while its gaps are usually too narrow, and its spin splittings have had only one test against measurement (Sakano et al., arXiv:1205.3005)."}, "notes": ["The bands, and so the gap, were made self-consistent with spin–orbit coupling, with no atom moved.", "The crystal has an inversion, which with time reversal keeps every level twofold, so no band's spins are split.", "Coordinates of k are in the reciprocal axes of the conventional cell.", "The remaining notes are on the crystal's structure and ground state.", "The gap in r²SCAN is typically 20 to 30% too narrow, by our tests."], "structure": {"cell": {"a": 5.161, "b": 11.198, "c": 9.37}, "sites": [["Ge", "8j", 0.1214, 0.1661, 0], ["Si", "4a", 0, 0, 0.25], ["O", "8j", 0.2092, 0.7996, 0], ["O", "16k", 0.1887, 0.0819, 0.1514]], "relaxed_in": "r²SCAN", "starting_structure": "a calculated one from the Alexandria database"}, "values": {"r²SCAN_gap_without_the_coupling_eV": 4.66, "r²SCAN_gap_with_the_coupling_eV": 4.66, "valence_top_at": "zone-boundary point k = (0, 1, 0)", "conduction_bottom_at": "Γ", "valence_spin_splitting_meV": 0, "valence_spin_splitting_coefficient_α_eV_Å": 0, "conduction_spin_splitting_meV": 0, "conduction_spin_splitting_coefficient_α_eV_Å": 0}, "ground_state": {"method": "r²SCAN", "program": "dft", "energy_above_hull_meV_per_atom": 76, "magnetic_order": "none"}, "notes_on_the_results": {"notes": ["Without the coupling, neither edge is a threefold level that lies clear of the other bands, so no split-off energy is given.", "The remaining notes are on the crystal's structure and ground state.", "The crystal's relaxation began in space group C2/c with 18 atoms in the primitive cell, and ended within 0.03 Å of the higher symmetry of space group Ibam."]}, "run_times": {"this_property": ["r²SCAN+SOC single point with band energies (18 atoms, 45 k-points, with a search for the band edges): 3.0 min on 16 vCPUs (AMD EPYC)."]}}